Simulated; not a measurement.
{"formula": "CsSrNp2O7", "space_group": "C2/m", "property": "Bader charges", "method": {"name": "r²SCAN+U (U = 1 eV on Np), with Bader's analysis of the density", "program": "our DFT code", "known_error": "In our tests on over 100 crystals, our DFT code's and VASP's mean charges of an element differed by 0.01 e in the median, and by about 0.3 e at most, in perchlorates, where our DFT code's match a calculation with all the electrons."}, "notes": ["Sites are numbered by element in the order of the structure's list, and are given only where an element's atoms differ by 0.05 e or more.", "A Bader charge is not an oxidation state: in a salt it's usually smaller, and in an alloy it also counts how the atoms share the space.", "Our own script averages the atoms' charges, and gives any maximum of the density on a bond between two like atoms of a non-metal or metalloid to those atoms.", "The values leave out spin–orbit coupling.", "The remaining notes are on the crystal's structure and ground state.", "The ground state's moments on neptunium are the spins alone, without the orbital moments that spin–orbit coupling brings. The real moments on neptunium, and their order, may be quite different, or they may vanish.", "With spin–orbit coupling a gap in r²SCAN+U is usually too narrow, so it needn't be nearer the real one than the gap without.", "r²SCAN+U can choose the wrong magnetic order, or give one to a crystal that really has none.", "With a U, an order of the f orbitals can distort a crystal far more than it really does."], "structure": {"cell": {"a": 22.588, "b": 6.027, "c": 6.046, "beta": 105.03}, "sites": [["Cs", "2a", 0, 0, 0], ["Cs", "2d", 0, 0.5, 0.5], ["Sr", "4i", 0.2492, 0, 0.2521], ["Np", "4i", 0.1519, 0, 0.6534], ["Np", "4i", 0.3453, 0, 0.8499], ["O", "4i", 0.067, 0, 0.6036], ["O", "4i", 0.2464, 0, 0.6859], ["O", "4i", 0.4304, 0, 0.9842], ["O", "8j", 0.1549, 0.2574, 0.3933], ["O", "8j", 0.1785, 0.2568, 0.9347]], "relaxed_in": "r²SCAN+U (U = 1 eV on Np)", "starting_structure": "a calculated one from the Alexandria database"}, "values": {"mean_charges_e": {"Cs": 0.9, "Sr": 1.65, "Np": 2.75, "O": -1.15}, "charges_of_unlike_sites_e": {"Np1": 2.69, "Np2": 2.81, "O1": -1.02, "O2": -1.17, "O3": -1.01, "O4": -1.19, "O5": -1.23}, "mean_basin_volumes_Å3": {"Cs": 38.5, "Sr": 16.8, "Np": 15.1, "O": 16.2}}, "ground_state": {"method": "r²SCAN+U", "program": "our DFT code", "energy_above_hull_meV_per_atom": 79, "magnetic_order": "antiferromagnetic"}, "repeats": [{"of": "Bader's analysis", "report": ["The program critic2 divided VASP's r²SCAN+U density of our DFT code's structure among the atoms by Bader's method.", "VASP can't search for the lowest filling of the f orbitals, so it was started from the one that our DFT code found, and kept that.", "Bader charges, in e, as each element's mean: Cs +0.90, Sr +1.64, Np +2.74 and O −1.15.", "Where an element's atoms differ, their charges by site are: Np1 +2.68, Np2 +2.80, O1 −1.02, O2 −1.17, O3 −1.00, O4 −1.19 and O5 −1.23."]}], "notes_on_the_results": {"notes": ["The remaining notes are on the crystal's structure and ground state.", "The crystal's relaxation began in space group P4/mmm with 11 atoms in the primitive cell, and didn't keep that symmetry."]}, "run_times": {"this_property": ["Our DFT code, r²SCAN+U single point with Bader charges (22 atoms, 96 k-points, spin-polarised): 2.5 min on 16 vCPUs (Intel Xeon)."]}}